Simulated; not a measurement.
{"formula": "Hf2NiPt5", "space_group": "Pbam", "property": "orbital make-up of the electronic states", "method": {"name": "r²SCAN, with Löwdin's projections of the states", "program": "our DFT code", "known_error": "In our tests on 61 crystals, our DFT code and VASP agreed within 0.05 eV on a centre and 1 point on a share nine times in ten, but another choice of orbitals often changes a share by 10 to 60% of itself, and typically moves a centre by 0.1 eV, or by 0.3 for an early metal's d and 0.7 for a metal's p."}, "notes": ["Our DFT code projects the states on free atoms' orbitals, made orthogonal by Löwdin's method, and our own script averages over energy, so counts and shares are approximate.", "A shell's centre is the mean energy of the middle 80% of its filled states, over all its element's atoms, and its marks are the means around their 10% and 90% points. Its count includes its share of the bonds, so a formally empty shell has one too.", "Energies are from the Fermi level, and states are counted down to −12 eV, or −17 for Hf 5d. A shell may have gaps between its marks, so its centre is a mean and needn't be a level. Weight in a distant band can pull a mark far out, and the centre too.", "Densities of states are of both spins, and are converged to about 5%, except beside narrow peaks and in dips. Those at the Fermi level are averaged over about 0.1 eV, so beside a steep edge they take in its tail.", "These states are calculated without spin–orbit coupling, which would split Hf 5d and Pt 5d."], "caution": "Some of these results are doubtful; see the notes after them.", "values": {"filled_shells": {"Hf 5d": {"electrons_per_atom": 2.9, "centre_eV": -4.59, "lower_mark_eV": -7.1, "upper_mark_eV": -1.9}, "Ni 3d": {"electrons_per_atom": 8.9, "centre_eV": -2.22, "lower_mark_eV": -4.1, "upper_mark_eV": -1.2}, "Pt 5d": {"electrons_per_atom": 8.9, "centre_eV": -4.54, "lower_mark_eV": -6.7, "upper_mark_eV": -2.2}}, "states_at_the_fermi_level_per_eV_per_atom": 0.062, "mean_states_per_eV_per_atom_in_ranges_from_the_fermi_level": {"−1.5 to 0 eV": 0.36, "−0.3 to 0 eV": 0.045, "0 to 0.3 eV": 0.13, "0 to 1.5 eV": 0.91}, "shares_at_the_fermi_level_percent": {"Pt 5d": 21, "Hf 5d": 13, "Ni 3d": 10, "the rest": 56}, "states_at_the_fermi_level_per_eV_per_atom_of_its_element": {"Hf 5d": 0.033, "Ni 3d": 0.049, "Pt 5d": 0.021}}, "structure": {"cell": {"a": 5.606, "b": 11.207, "c": 3.965}, "sites": [["Hf", "4g", 0.2478, 0.1227, 0], ["Ni", "2b", 0, 0, 0.5], ["Pt", "2d", 0, 0.5, 0.5], ["Pt", "4g", 0.2415, 0.8793, 0], ["Pt", "4h", 0.0048, 0.2473, 0.5]], "relaxed_in": "r²SCAN", "starting_structure": "a calculated one from the Alexandria database"}, "ground_state": {"method": "r²SCAN", "program": "our DFT code", "energy_above_hull_meV_per_atom": 3, "magnetic_order": "none"}, "notes_on_the_results": {"notes": ["Within 1.5 eV of the Fermi level the density of states, per eV and atom and averaged over about 0.1 eV, is highest (1.27) at +1.35 eV. Within 1.5 eV of the Fermi level it is lowest (0.035) at −0.35 eV.", "The rest of the states lies in shells that aren't named, such as most elements' outer s, or in no orbital, as between the atoms. At the Fermi level it is so large that the named shells are a poor description. Most metals' empty p shells aren't projected on, so their neighbours' counts and shares take in part of that weight."]}, "run_times": {"this_property": ["Our DFT code, r²SCAN single point with density of states (16 atoms, 252 k-points, 1,224-point k-mesh for the density of states): 2.3 min on 16 vCPUs (Intel Xeon)."]}}